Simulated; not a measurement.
{"formula": "IrCu3", "space_group": "P4/nmm", "property": "relaxed structure and formation energy", "method": {"name": "r²SCAN", "program": "dft", "known_error": "On alloys and other crystals with few anions or none in our tests, it missed measured formation enthalpies by 0.05 eV per atom and volumes by 1.5% on average. Its competing phases and elements may have used any of our builds. Put on one zero, their energies agreed within 0.13 meV per atom in nine of ten, but about one magnetic run in fifty ended in another state."}, "notes": ["A learned potential took the relaxation's first steps, and DFT finished it. No distortion of lower symmetry was looked for, except any that an order of spins or orbitals brings, so the crystal may be unstable against one.", "The values with spin–orbit coupling rest on a further run, with no atom moved. All the others leave it out.", "The hull is built from a list of measured and predicted phases of these elements, in the same method. Most of those were relaxed by a learned potential and then loosely by DFT, which in a few left the potential's cell as it was.", "In our tests the cohesive energies of 22 transition metals missed by 0.4 eV per atom on average, and a compound carries its elements' errors in proportion.", "The states at the Fermi level are averaged over about 0.1 eV.", "A label such as Cu1 counts that element's sites, in the structure's order.", "The formation energy is relative to fcc Ir and fcc Cu."], "values": {"formation_energy_eV_per_atom": 0.036, "energy_above_hull_meV_per_atom": 36, "cohesive_energy_eV_per_atom": 4.67, "band_gap_eV": 0.0, "states_at_fermi_level_per_eV_per_atom": 0.38, "unenhanced_sommerfeld_coefficient_mJ_per_K2_per_mol_of_atoms": 0.89, "density_g_per_cm3": 12.97, "volume_Å3_per_atom": 12.26, "magnetic_order": "none", "formation_energy_with_spin_orbit_eV_per_atom": 0.034, "band_gap_with_spin_orbit_eV": 0.0, "states_at_fermi_level_with_spin_orbit_per_eV_per_atom": 0.4, "dimensions_of_bonding": 3, "is_polar": false, "nearest_neighbours_Å": {"Cu–Cu": 2.48, "Ir–Ir": 2.64}, "neighbours": {"Ir": "8 Ir (4 at 2.64 and 4 at 2.69 Å) and 4 Cu at 2.65 Å [cuboctahedron]", "Cu1": "12 Cu (4 at 2.48, 4 at 2.49 and 4 at 2.69 Å) [cuboctahedron]", "Cu2": "12 Cu (4 at 2.48, 4 at 2.49 and 4 at 2.69 Å) [cuboctahedron]", "Cu3": "8 Cu (4 at 2.49 and 4 at 2.69 Å) and 4 Ir at 2.65 Å [cuboctahedron]"}, "lowest_mixture_of_other_formulas": [{"formula": "Cu", "share_of_atoms": 0.75}, {"formula": "Ir", "share_of_atoms": 0.25}], "energy_above_that_mixture_meV_per_atom": 36}, "structure": {"origin_choice": 2, "cell": {"a": 2.693, "c": 13.522}, "sites": [["Ir", "2c", 0.25, 0.25, 0.0674], ["Cu", "2c", 0.25, 0.25, 0.3227], ["Cu", "2c", 0.25, 0.25, 0.5595], ["Cu", "2c", 0.25, 0.25, 0.7962]], "relaxed_in": "r²SCAN", "before_relaxation": {"source": "a calculated one from the Alexandria database", "space_group": "P4/nmm", "origin_choice": 2, "cell": {"a": 2.698, "c": 14.023}, "sites": [["Ir", "2c", 0.25, 0.25, 0.0658], ["Cu", "2c", 0.25, 0.25, 0.3205], ["Cu", "2c", 0.25, 0.25, 0.5602], ["Cu", "2c", 0.25, 0.25, 0.7996]]}}, "notes_on_the_results": {"notes": ["Another structure of this formula, one from Alexandria in space group Pnma, lies 4 meV per atom below the crystal, which counts as a tie, and has nearly the same volume.", "No lower state came from starting with parallel or opposed spins."]}, "run_times": {"relaxation_and_ground_state": ["The learned potential PET-MAD, first guess at the structure, which DFT may not use (8 atoms): 13 s on 4 vCPUs (AMD EPYC).", "r²SCAN single point, 10 runs: from 10 s (8 atoms, 98 k-points, spin-polarised) to 37 s (16 atoms, 162 k-points, spin-polarised, light settings) on 4 vCPUs (Intel Xeon), summing to 3.5 min.", "r²SCAN single point, 2 runs (16 atoms, spin-polarised, light settings): 9 s (196 k-points) and 24 s (200 k-points) on 16 vCPUs.", "r²SCAN relaxation (8 atoms, 392 k-points, 5 steps): 22 s on 4 vCPUs (Intel Xeon).", "r²SCAN relaxation (8 atoms, 900 k-points, 5 steps): 8 s on 16 vCPUs (AMD EPYC).", "r²SCAN single point with band energies (8 atoms, 400 k-points, bands at 223 k-points): 31 s on 4 vCPUs (Intel Xeon).", "r²SCAN single point with density of states (8 atoms, 363 k-points, 2,904-point k-mesh for the density of states): 41 s on 4 vCPUs (Intel Xeon).", "r²SCAN+SOC single point with density of states (8 atoms, 363 k-points, 2,904-point k-mesh for the density of states): 23 s on 16 vCPUs (AMD EPYC).", "Together these used 38 vCPU-minutes."]}}